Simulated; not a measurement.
{"material": "amorphous Ge₀.₈Si₀.₂O₂ on 4H-SiC", "family": "amorphous insulators on GaN and silicon carbide", "design": {"channel": "4H-SiC", "host": "Ge", "guest": "Si", "share": 0.2, "nitrogen": 0}, "what": "one periodic stack of amorphous Ge₀.₈Si₀.₂O₂ and 4H-SiC(0001), with two interfaces", "formula": "C120Ge28H24O82Si127", "method": "Quenched from the melt with the learned potential PET-MAD, and partly relaxed in r²SCAN with the channel's inner planes held. The barriers use this stack's line-up, HSE06 edges for the channel, and dielectric-dependent PBE0 edges for the vibrating glass. The channel is two mirrored halves, whose backs are capped with hydrogen and face each other across a gap.", "check_against_measurements": {"summary": "Barriers for holes were compared with 18 photoemission values from three groups, mostly of simple oxides on GaN. A change of insulator within one group's values was 0.63 eV off, against 1.03 eV for predicting no change, but among the metal oxides alone it was hardly better than predicting no change. Barriers for electrons failed the same check (1.6 eV off, no better than no change), and oxynitrides, the interface's own dipole and the other properties are unchecked.", "properties": {"barrier for holes": {"bar": "missed, with an error in a change of 0.63 eV, where 0.5 was allowed and predicting no change gives 1.03", "least_change_taken_as_resolved": "0.65 eV"}}, "failed": {"barrier for electrons": "an error in a change of 1.63 eV, against a bar of 0.50 and 1.60 for predicting no change"}}, "known_limit": "Against 12 measured cases on GaN and SiC, ten of this method's conduction edges were within about 0.8 eV, as often high as low. MgO's was about 3 eV too low, and that of an oxide of Al and Ti 1.5 eV too high. So a change in the barrier for electrons between insulators was no better than predicting none.", "caveats": ["By our own rule, a cell is partly crystallised if its cations' strongest Bragg peak is over half a perfect crystal's. Glassy ones have 0.15 to 0.4 of it, and some lie between.", "The hybrid's gaps of these glasses can miss those of real films by about 2 eV either way. Silica's is 9.9 eV against a measured 8.9 (Afanas'ev and Stesmans, 2000), and MgO's barriers on GaN are 2.3 eV for holes and 0.1 for electrons, against a measured 1.2 and 2.8 (Supardan and colleagues, 2019)."], "quench_ps": 13.8, "partly_crystallised": false, "strongest_bragg_peak_of_the_cations": 0.226, "barriers_ev": {"electrons": 0.095, "holes": 3.904}, "r2scan_gap_at_one_k_point_ev": 1.652, "largest_force_left_ev_angstrom": 0.433, "structure_from_learned_potential": {"lattice_angstrom": [[9.228, 5.328, 0.0], [-9.228, 5.328, 0.0], [0.0, 0.0, 47.392]], "sites_fractional": [["Si", 0.9941, 0.4993, 0.5778], ["Si", 0.1668, 0.8353, 0.577], ["Si", 0.9952, 0.9973, 0.5786], ["Si", 0.161, 0.3293, 0.5767], ["Si", 0.322, 0.6557, 0.5806], ["Si", 0.3296, 0.1681, 0.5768], ["Si", 0.5013, 0.5047, 0.5792], ["Si", 0.6628, 0.8392, 0.5789], ["Si", 0.4919, 0.9996, 0.5788], ["Si", 0.6626, 0.3341, 0.5779], ["Si", 0.835, 0.6735, 0.5794], ["Si", 0.8297, 0.1692, 0.5787], ["C", 0.1629, 0.6647, 0.5656], ["C", 0.3309, 0.0019, 0.5636], ["C", 0.1612, 0.1638, 0.5644], ["C", 0.3315, 0.4981, 0.5653], ["C", 0.4905, 0.8291, 0.5667], ["C", 0.4981, 0.3366, 0.5653], ["C", 0.6668, 0.6722, 0.566], ["C", 0.8308, 0.0029, 0.5655], ["C", 0.6618, 0.1656, 0.5652], ["C", 0.8294, 0.5028, 0.5652], ["C", 0.9995, 0.8344, 0.5645], ["C", 0.9958, 0.3338, 0.5643], ["Si", 0.1663, 0.6661, 0.5254], ["Si", 0.3332, 0.0004, 0.5246], ["Si", 0.1653, 0.1656, 0.5249], ["Si", 0.3335, 0.5002, 0.5254], ["Si", 0.4977, 0.832, 0.526], ["Si", 0.4999, 0.3342, 0.5253], ["Si", 0.6669, 0.6678, 0.5258], ["Si", 0.8329, 0.0007, 0.5255], ["Si", 0.6657, 0.1662, 0.5254], ["Si", 0.8327, 0.5008, 0.5254], ["Si", 0.9998, 0.8334, 0.5251], ["Si", 0.9989, 0.3332, 0.5249], ["C", 0.1667, 0.5, 0.512], ["C", 0.3333, 0.8333, 0.512], ["C", 0.1667, 1.0, 0.512], ["C", 0.3333, 0.3333, 0.512], ["C", 0.5, 0.6667, 0.512], ["C", 0.5, 0.1667, 0.512], ["C", 0.6667, 0.5, 0.512], ["C", 0.8333, 0.8333, 0.512], ["C", 0.6667, 1.0, 0.512], ["C", 0.8333, 0.3333, 0.512], ["C", 0.0, 0.6667, 0.512], ["C", 0.0, 0.1667, 0.512], ["Si", 0.1667, 0.5, 0.472], ["Si", 0.3333, 0.8333, 0.472], ["Si", 0.1667, 1.0, 0.472], ["Si", 0.3333, 0.3333, 0.472], ["Si", 0.5, 0.6667, 0.472], ["Si", 0.5, 0.1667, 0.472], ["Si", 0.6667, 0.5, 0.472], ["Si", 0.8333, 0.8333, 0.472], ["Si", 0.6667, 1.0, 0.472], ["Si", 0.8333, 0.3333, 0.472], ["Si", 0.0, 0.6667, 0.472], ["Si", 0.0, 0.1667, 0.472], ["C", 0.1667, 0.6667, 0.4587], ["C", 0.3333, 0.0, 0.4587], ["C", 0.1667, 0.1667, 0.4587], ["C", 0.3333, 0.5, 0.4587], ["C", 0.5, 0.8333, 0.4587], ["C", 0.5, 0.3333, 0.4587], ["C", 0.6667, 0.6667, 0.4587], ["C", 0.8333, 0.0, 0.4587], ["C", 0.6667, 0.1667, 0.4587], ["C", 0.8333, 0.5, 0.4587], ["C", 0.0, 0.8333, 0.4587], ["C", 0.0, 0.3333, 0.4587], ["Si", 0.1667, 0.6667, 0.4188], ["Si", 0.3333, 0.0, 0.4188], ["Si", 0.1667, 0.1667, 0.4188], ["Si", 0.3333, 0.5, 0.4188], ["Si", 0.5, 0.8333, 0.4188], ["Si", 0.5, 0.3333, 0.4188], ["Si", 0.6667, 0.6667, 0.4188], ["Si", 0.8333, 0.0, 0.4188], ["Si", 0.6667, 0.1667, 0.4188], ["Si", 0.8333, 0.5, 0.4188], ["Si", 0.0, 0.8333, 0.4188], ["Si", 0.0, 0.3333, 0.4188], ["C", 1.0, 0.5, 0.4057], ["C", 0.1667, 0.8333, 0.4057], ["C", 0.0, 0.0, 0.4057], ["C", 0.1667, 0.3333, 0.4057], ["C", 0.3333, 0.6667, 0.4057], ["C", 0.3333, 0.1667, 0.4057], ["C", 0.5, 0.5, 0.4057], ["C", 0.6667, 0.8333, 0.4057], ["C", 0.5, 1.0, 0.4057], ["C", 0.6667, 0.3333, 0.4057], ["C", 0.8333, 0.6667, 0.4057], ["C", 0.8333, 0.1667, 0.4057], ["Si", 1.0, 0.5, 0.3657], ["Si", 0.1667, 0.8333, 0.3657], ["Si", 0.0, 0.0, 0.3657], ["Si", 0.1667, 0.3333, 0.3657], ["Si", 0.3333, 0.6667, 0.3657], ["Si", 0.3333, 0.1667, 0.3657], ["Si", 0.5, 0.5, 0.3657], ["Si", 0.6667, 0.8333, 0.3657], ["Si", 0.5, 1.0, 0.3657], ["Si", 0.6667, 0.3333, 0.3657], ["Si", 0.8333, 0.6667, 0.3657], ["Si", 0.8333, 0.1667, 0.3657], ["C", 0.1667, 0.6667, 0.3524], ["C", 0.3333, 0.0, 0.3524], ["C", 0.1667, 0.1667, 0.3524], ["C", 0.3333, 0.5, 0.3524], ["C", 0.5, 0.8333, 0.3524], ["C", 0.5, 0.3333, 0.3524], ["C", 0.6667, 0.6667, 0.3524], ["C", 0.8333, 0.0, 0.3524], ["C", 0.6667, 0.1667, 0.3524], ["C", 0.8333, 0.5, 0.3524], ["C", 0.0, 0.8333, 0.3524], ["C", 0.0, 0.3333, 0.3524], ["H", 0.1667, 0.6667, 0.3298], ["H", 0.3333, 0.0, 0.3298], ["H", 0.1667, 0.1667, 0.3298], ["H", 0.3333, 0.5, 0.3298], ["H", 0.5, 0.8333, 0.3298], ["H", 0.5, 0.3333, 0.3298], ["H", 0.6667, 0.6667, 0.3298], ["H", 0.8333, 0.0, 0.3298], ["H", 0.6667, 0.1667, 0.3298], ["H", 0.8333, 0.5, 0.3298], ["H", 0.0, 0.8333, 0.3298], ["H", 0.0, 0.3333, 0.3298], ["Si", 0.0073, 0.5074, 0.9988], ["Si", 0.1846, 0.8468, 0.9976], ["Si", 0.0054, 0.0066, 0.0013], ["Si", 0.1718, 0.3411, 0.9994], ["Si", 0.3388, 0.6709, 0.0016], ["Si", 0.3391, 0.1753, 0.0015], ["Si", 0.5045, 0.5063, 0.0015], ["Si", 0.6702, 0.8386, 0.0019], ["Si", 0.5071, 0.0064, 0.001], ["Si", 0.6683, 0.3396, 0.9995], ["Si", 0.8423, 0.6789, 0.9984], ["Si", 0.8381, 0.1702, 0.9998], ["C", 0.1717, 0.6744, 0.0127], ["C", 0.3412, 0.0088, 0.0137], ["C", 0.1709, 0.1742, 0.0132], ["C", 0.3368, 0.5037, 0.0142], ["C", 0.5034, 0.8377, 0.0141], ["C", 0.505, 0.3399, 0.0146], ["C", 0.673, 0.6724, 0.0133], ["C", 0.8376, 0.0052, 0.0145], ["C", 0.6733, 0.1741, 0.0126], ["C", 0.8387, 0.5072, 0.0111], ["C", 0.0116, 0.8408, 0.012], ["C", 0.0036, 0.3386, 0.0125], ["Si", 0.167, 0.6683, 0.0527], ["Si", 0.3341, 0.0009, 0.0533], ["Si", 0.1672, 0.1683, 0.0532], ["Si", 0.3335, 0.5001, 0.0535], ["Si", 0.5003, 0.8339, 0.0536], ["Si", 0.5009, 0.3342, 0.0537], ["Si", 0.6681, 0.6675, 0.0532], ["Si", 0.834, 0.001, 0.0537], ["Si", 0.6679, 0.1682, 0.0529], ["Si", 0.8344, 0.5014, 0.0522], ["Si", 0.0025, 0.8342, 0.0525], ["Si", 0.0005, 0.3342, 0.0527], ["C", 0.1667, 0.5, 0.0663], ["C", 0.3333, 0.8333, 0.0663], ["C", 0.1667, 1.0, 0.0663], ["C", 0.3333, 0.3333, 0.0663], ["C", 0.5, 0.6667, 0.0663], ["C", 0.5, 0.1667, 0.0663], ["C", 0.6667, 0.5, 0.0663], ["C", 0.8333, 0.8333, 0.0663], ["C", 0.6667, 1.0, 0.0663], ["C", 0.8333, 0.3333, 0.0663], ["C", 0.0, 0.6667, 0.0663], ["C", 0.0, 0.1667, 0.0663], ["Si", 0.1667, 0.5, 0.1063], ["Si", 0.3333, 0.8333, 0.1063], ["Si", 0.1667, 1.0, 0.1063], ["Si", 0.3333, 0.3333, 0.1063], ["Si", 0.5, 0.6667, 0.1063], ["Si", 0.5, 0.1667, 0.1063], ["Si", 0.6667, 0.5, 0.1063], ["Si", 0.8333, 0.8333, 0.1063], ["Si", 0.6667, 1.0, 0.1063], ["Si", 0.8333, 0.3333, 0.1063], ["Si", 0.0, 0.6667, 0.1063], ["Si", 0.0, 0.1667, 0.1063], ["C", 0.1667, 0.6667, 0.1196], ["C", 0.3333, 0.0, 0.1196], ["C", 0.1667, 0.1667, 0.1196], ["C", 0.3333, 0.5, 0.1196], ["C", 0.5, 0.8333, 0.1196], ["C", 0.5, 0.3333, 0.1196], ["C", 0.6667, 0.6667, 0.1196], ["C", 0.8333, 0.0, 0.1196], ["C", 0.6667, 0.1667, 0.1196], ["C", 0.8333, 0.5, 0.1196], ["C", 0.0, 0.8333, 0.1196], ["C", 0.0, 0.3333, 0.1196], ["Si", 0.1667, 0.6667, 0.1594], ["Si", 0.3333, 0.0, 0.1594], ["Si", 0.1667, 0.1667, 0.1594], ["Si", 0.3333, 0.5, 0.1594], ["Si", 0.5, 0.8333, 0.1594], ["Si", 0.5, 0.3333, 0.1594], ["Si", 0.6667, 0.6667, 0.1594], ["Si", 0.8333, 0.0, 0.1594], ["Si", 0.6667, 0.1667, 0.1594], ["Si", 0.8333, 0.5, 0.1594], ["Si", 0.0, 0.8333, 0.1594], ["Si", 0.0, 0.3333, 0.1594], ["C", 1.0, 0.5, 0.1726], ["C", 0.1667, 0.8333, 0.1726], ["C", 0.0, 0.0, 0.1726], ["C", 0.1667, 0.3333, 0.1726], ["C", 0.3333, 0.6667, 0.1726], ["C", 0.3333, 0.1667, 0.1726], ["C", 0.5, 0.5, 0.1726], ["C", 0.6667, 0.8333, 0.1726], ["C", 0.5, 1.0, 0.1726], ["C", 0.6667, 0.3333, 0.1726], ["C", 0.8333, 0.6667, 0.1726], ["C", 0.8333, 0.1667, 0.1726], ["Si", 1.0, 0.5, 0.2125], ["Si", 0.1667, 0.8333, 0.2125], ["Si", 0.0, 0.0, 0.2125], ["Si", 0.1667, 0.3333, 0.2125], ["Si", 0.3333, 0.6667, 0.2125], ["Si", 0.3333, 0.1667, 0.2125], ["Si", 0.5, 0.5, 0.2125], ["Si", 0.6667, 0.8333, 0.2125], ["Si", 0.5, 1.0, 0.2125], ["Si", 0.6667, 0.3333, 0.2125], ["Si", 0.8333, 0.6667, 0.2125], ["Si", 0.8333, 0.1667, 0.2125], ["C", 0.1667, 0.6667, 0.2258], ["C", 0.3333, 0.0, 0.2258], ["C", 0.1667, 0.1667, 0.2258], ["C", 0.3333, 0.5, 0.2258], ["C", 0.5, 0.8333, 0.2258], ["C", 0.5, 0.3333, 0.2258], ["C", 0.6667, 0.6667, 0.2258], ["C", 0.8333, 0.0, 0.2258], ["C", 0.6667, 0.1667, 0.2258], ["C", 0.8333, 0.5, 0.2258], ["C", 0.0, 0.8333, 0.2258], ["C", 0.0, 0.3333, 0.2258], ["H", 0.1667, 0.6667, 0.2484], ["H", 0.3333, 0.0, 0.2484], ["H", 0.1667, 0.1667, 0.2484], ["H", 0.3333, 0.5, 0.2484], ["H", 0.5, 0.8333, 0.2484], ["H", 0.5, 0.3333, 0.2484], ["H", 0.6667, 0.6667, 0.2484], ["H", 0.8333, 0.0, 0.2484], ["H", 0.6667, 0.1667, 0.2484], ["H", 0.8333, 0.5, 0.2484], ["H", 0.0, 0.8333, 0.2484], ["H", 0.0, 0.3333, 0.2484], ["Si", 0.524, 0.8194, 0.85], ["O", 0.7489, 0.0121, 0.7999], ["O", 0.9322, 0.642, 0.869], ["O", 0.5154, 0.5166, 0.6134], ["Ge", 0.7225, 0.156, 0.7885], ["Ge", 0.9618, 0.8004, 0.7974], ["O", 0.5524, 0.0184, 0.7724], ["O", 0.5101, 0.0029, 0.9668], ["Si", 0.2036, 0.0472, 0.8336], ["O", 0.3287, 0.1639, 0.6112], ["O", 0.2118, 0.5531, 0.9139], ["O", 0.0512, 0.6288, 0.7476], ["O", 0.9295, 0.729, 0.6679], ["O", 0.2811, 0.8502, 0.6882], ["Ge", 0.8747, 0.7711, 0.9302], ["O", 0.8601, 0.2662, 0.7657], ["O", 0.8162, 0.5989, 0.7155], ["O", 0.9911, 0.0974, 0.74], ["O", 0.1806, 0.8465, 0.6114], ["Ge", 0.1865, 0.5189, 0.9499], ["O", 0.176, 0.3598, 0.9644], ["O", 0.2158, 0.7613, 0.8791], ["O", 0.0413, 0.5638, 0.6928], ["O", 0.662, 0.7923, 0.8497], ["O", 0.4582, 0.5287, 0.8287], ["O", 0.7143, 0.767, 0.7146], ["O", 0.4198, 0.7115, 0.8749], ["Ge", 0.3179, 0.0127, 0.6275], ["O", 0.4705, 0.0011, 0.6131], ["Ge", 0.646, 0.6293, 0.8371], ["Ge", 0.5105, 0.0995, 0.8388], ["O", 0.0476, 0.8262, 0.9168], ["O", 0.8054, 0.8622, 0.6601], ["O", 0.5011, 0.4992, 0.9669], ["Si", 0.3476, 0.3627, 0.8176], ["O", 0.6277, 0.5341, 0.6705], ["O", 0.9827, 0.9843, 0.6127], ["Ge", 0.5303, 0.2333, 0.8998], ["O", 0.8002, 0.6877, 0.8157], ["O", 0.8374, 0.9131, 0.921], ["O", 0.594, 0.751, 0.7665], ["O", 0.8536, 0.7, 0.9644], ["O", 0.3993, 0.0806, 0.662], ["O", 0.2222, 0.1232, 0.7011], ["Ge", 0.9694, 0.2526, 0.7386], ["Ge", 0.6502, 0.8707, 0.649], ["O", 0.5569, 0.9838, 0.8571], ["O", 0.1494, 0.3146, 0.6106], ["Ge", 0.944, 0.8425, 0.6377], ["O", 0.662, 0.8637, 0.6128], ["O", 0.7221, 0.3502, 0.8976], ["O", 0.3456, 0.1904, 0.9671], ["O", 0.9947, 0.0103, 0.9669], ["O", 0.6611, 0.2176, 0.8169], ["O", 0.2974, 0.8718, 0.755], ["Ge", 0.4179, 0.0593, 0.7495], ["O", 0.1365, 0.9656, 0.6506], ["Si", 0.3083, 0.7119, 0.898], ["Si", 0.958, 0.3986, 0.6819], ["Ge", 0.5111, 0.3872, 0.7651], ["O", 0.618, 0.9953, 0.6674], ["Si", 0.3821, 0.9467, 0.9435], ["O", 0.6788, 0.5464, 0.7641], ["O", 0.9063, 0.2741, 0.7062], ["O", 0.0894, 0.7394, 0.7964], ["O", 0.262, 0.0926, 0.7569], ["O", 0.825, 0.1847, 0.6135], ["O", 0.64, 0.4995, 0.8601], ["O", 0.7421, 0.6178, 0.9134], ["O", 0.399, 0.4514, 0.7511], ["Ge", 0.7697, 0.6853, 0.6875], ["Ge", 0.468, 0.9871, 0.6839], ["O", 0.3224, 0.4252, 0.6576], ["Si", 0.1797, 0.7231, 0.7697], ["Ge", 0.2036, 0.9665, 0.6842], ["Ge", 0.7672, 0.5258, 0.8856], ["O", 0.8485, 0.6919, 0.6138], ["O", 0.4636, 0.7968, 0.8172], ["Ge", 0.5011, 0.5438, 0.6494], ["O", 0.3388, 0.0235, 0.8227], ["O", 0.5091, 0.0658, 0.717], ["Ge", 0.4928, 0.3456, 0.9517], ["O", 0.2941, 0.6184, 0.6151], ["O", 0.8103, 0.3537, 0.6637], ["O", 0.2305, 0.8737, 0.9633], ["O", 0.0678, 0.9744, 0.8116], ["O", 0.2706, 0.6396, 0.7769], ["O", 0.3846, 0.8271, 0.9232], ["O", 0.4322, 0.0841, 0.9222], ["Ge", 0.0009, 0.6657, 0.7157], ["O", 0.6468, 0.3404, 0.965], ["O", 0.0631, 0.3891, 0.6587], ["Ge", 0.2646, 0.476, 0.7681], ["Ge", 0.8338, 0.9951, 0.9525], ["O", 0.837, 0.1532, 0.9646], ["Ge", 0.2065, 0.452, 0.6353], ["Ge", 0.1245, 0.0511, 0.7328], ["O", 0.3361, 0.6615, 0.9673], ["Ge", 0.0799, 0.803, 0.8815], ["O", 0.2245, 0.3758, 0.7993], ["O", 0.9814, 0.4865, 0.6125], ["O", 0.2576, 0.22, 0.8376], ["O", 0.0282, 0.5124, 0.964], ["O", 0.545, 0.2497, 0.7542], ["O", 0.1343, 0.4076, 0.7419], ["Ge", 0.7256, 0.7154, 0.7496], ["O", 0.9057, 0.8247, 0.7635], ["O", 0.6715, 0.3371, 0.6126], ["O", 0.6775, 0.8496, 0.9675], ["O", 0.5059, 0.7059, 0.6593], ["Ge", 0.5778, 0.8706, 0.788], ["O", 0.4759, 0.3489, 0.9156], ["O", 0.475, 0.1897, 0.8655], ["Ge", 0.8226, 0.3385, 0.6276], ["O", 0.0724, 0.8666, 0.7142], ["O", 0.1378, 0.9651, 0.8638], ["O", 0.4538, 0.3262, 0.7994]]}, "structure_after_r2scan": {"lattice_angstrom": [[9.228, 5.328, 0.0], [-9.228, 5.328, 0.0], [0.0, 0.0, 47.392]], "sites_fractional": [["Si", 0.9945, 0.4979, 0.5782], ["Si", 0.169, 0.8348, 0.5772], ["Si", 0.997, 0.0016, 0.5764], ["Si", 0.1627, 0.3293, 0.5761], ["Si", 0.3235, 0.6551, 0.5807], ["Si", 0.3292, 0.1664, 0.5767], ["Si", 0.502, 0.502, 0.5784], ["Si", 0.6611, 0.8367, 0.5785], ["Si", 0.4939, 0.0002, 0.5783], ["Si", 0.6635, 0.3333, 0.5782], ["Si", 0.8353, 0.6757, 0.5797], ["Si", 0.8299, 0.1668, 0.5779], ["C", 0.163, 0.6632, 0.566], ["C", 0.3316, 0.0014, 0.5634], ["C", 0.1637, 0.1655, 0.5635], ["C", 0.333, 0.4982, 0.5652], ["C", 0.4907, 0.8288, 0.5666], ["C", 0.4984, 0.3344, 0.5653], ["C", 0.6667, 0.6711, 0.5659], ["C", 0.8284, 0.0005, 0.5647], ["C", 0.6632, 0.166, 0.5649], ["C", 0.8303, 0.5039, 0.5659], ["C", 0.001, 0.8351, 0.5648], ["C", 0.9967, 0.3332, 0.5644], ["Si", 0.1663, 0.6656, 0.5256], ["Si", 0.3331, 0.0003, 0.5246], ["Si", 0.1662, 0.1661, 0.5244], ["Si", 0.3338, 0.5003, 0.5253], ["Si", 0.4975, 0.8318, 0.5259], ["Si", 0.5, 0.3335, 0.5252], ["Si", 0.6671, 0.6677, 0.5256], ["Si", 0.832, 0.0002, 0.525], ["Si", 0.6658, 0.1663, 0.5252], ["Si", 0.8329, 0.5012, 0.5256], ["Si", 0.0001, 0.8332, 0.5251], ["Si", 0.999, 0.3331, 0.5249], ["C", 0.1667, 0.5, 0.512], ["C", 0.3333, 0.8333, 0.512], ["C", 0.1667, 1.0, 0.512], ["C", 0.3333, 0.3333, 0.512], ["C", 0.5, 0.6667, 0.512], ["C", 0.5, 0.1667, 0.512], ["C", 0.6667, 0.5, 0.512], ["C", 0.8333, 0.8333, 0.512], ["C", 0.6667, 1.0, 0.512], ["C", 0.8333, 0.3333, 0.512], ["C", 0.0, 0.6667, 0.512], ["C", 0.0, 0.1667, 0.512], ["Si", 0.1667, 0.5, 0.472], ["Si", 0.3333, 0.8333, 0.472], ["Si", 0.1667, 1.0, 0.472], ["Si", 0.3333, 0.3333, 0.472], ["Si", 0.5, 0.6667, 0.472], ["Si", 0.5, 0.1667, 0.472], ["Si", 0.6667, 0.5, 0.472], ["Si", 0.8333, 0.8333, 0.472], ["Si", 0.6667, 1.0, 0.472], ["Si", 0.8333, 0.3333, 0.472], ["Si", 0.0, 0.6667, 0.472], ["Si", 0.0, 0.1667, 0.472], ["C", 0.1667, 0.6667, 0.4587], ["C", 0.3333, 0.0, 0.4587], ["C", 0.1667, 0.1667, 0.4587], ["C", 0.3333, 0.5, 0.4587], ["C", 0.5, 0.8333, 0.4587], ["C", 0.5, 0.3333, 0.4587], ["C", 0.6667, 0.6667, 0.4587], ["C", 0.8333, 0.0, 0.4587], ["C", 0.6667, 0.1667, 0.4587], ["C", 0.8333, 0.5, 0.4587], ["C", 0.0, 0.8333, 0.4587], ["C", 0.0, 0.3333, 0.4587], ["Si", 0.1667, 0.6667, 0.4188], ["Si", 0.3333, 0.0, 0.4188], ["Si", 0.1667, 0.1667, 0.4188], ["Si", 0.3333, 0.5, 0.4188], ["Si", 0.5, 0.8333, 0.4188], ["Si", 0.5, 0.3333, 0.4188], ["Si", 0.6667, 0.6667, 0.4188], ["Si", 0.8333, 0.0, 0.4188], ["Si", 0.6667, 0.1667, 0.4188], ["Si", 0.8333, 0.5, 0.4188], ["Si", 0.0, 0.8333, 0.4188], ["Si", 0.0, 0.3333, 0.4188], ["C", 1.0, 0.5, 0.4057], ["C", 0.1667, 0.8333, 0.4057], ["C", 0.0, 0.0, 0.4057], ["C", 0.1667, 0.3333, 0.4057], ["C", 0.3333, 0.6667, 0.4057], ["C", 0.3333, 0.1667, 0.4057], ["C", 0.5, 0.5, 0.4057], ["C", 0.6667, 0.8333, 0.4057], ["C", 0.5, 1.0, 0.4057], ["C", 0.6667, 0.3333, 0.4057], ["C", 0.8333, 0.6667, 0.4057], ["C", 0.8333, 0.1667, 0.4057], ["Si", 1.0, 0.5, 0.3657], ["Si", 0.1667, 0.8333, 0.3657], ["Si", 0.0, 0.0, 0.3657], ["Si", 0.1667, 0.3333, 0.3657], ["Si", 0.3333, 0.6667, 0.3657], ["Si", 0.3333, 0.1667, 0.3657], ["Si", 0.5, 0.5, 0.3657], ["Si", 0.6667, 0.8333, 0.3657], ["Si", 0.5, 1.0, 0.3657], ["Si", 0.6667, 0.3333, 0.3657], ["Si", 0.8333, 0.6667, 0.3657], ["Si", 0.8333, 0.1667, 0.3657], ["C", 0.1667, 0.6667, 0.3524], ["C", 0.3333, 0.0, 0.3524], ["C", 0.1667, 0.1667, 0.3524], ["C", 0.3333, 0.5, 0.3524], ["C", 0.5, 0.8333, 0.3524], ["C", 0.5, 0.3333, 0.3524], ["C", 0.6667, 0.6667, 0.3524], ["C", 0.8333, 0.0, 0.3524], ["C", 0.6667, 0.1667, 0.3524], ["C", 0.8333, 0.5, 0.3524], ["C", 0.0, 0.8333, 0.3524], ["C", 0.0, 0.3333, 0.3524], ["H", 0.1667, 0.6667, 0.3298], ["H", 0.3333, 0.0, 0.3298], ["H", 0.1667, 0.1667, 0.3298], ["H", 0.3333, 0.5, 0.3298], ["H", 0.5, 0.8333, 0.3298], ["H", 0.5, 0.3333, 0.3298], ["H", 0.6667, 0.6667, 0.3298], ["H", 0.8333, 0.0, 0.3298], ["H", 0.6667, 0.1667, 0.3298], ["H", 0.8333, 0.5, 0.3298], ["H", 0.0, 0.8333, 0.3298], ["H", 0.0, 0.3333, 0.3298], ["Si", 0.0043, 0.502, 0.9993], ["Si", 0.1803, 0.8394, 0.9983], ["Si", 0.0043, 0.0017, 0.0015], ["Si", 0.1696, 0.3349, 0.0001], ["Si", 0.3361, 0.6656, 0.0018], ["Si", 0.3368, 0.1699, 0.0013], ["Si", 0.5021, 0.5014, 0.0011], ["Si", 0.6681, 0.8338, 0.0017], ["Si", 0.5041, 0.0009, 0.0005], ["Si", 0.6663, 0.3348, 0.9993], ["Si", 0.8391, 0.6727, 0.9991], ["Si", 0.8367, 0.165, 0.9993], ["C", 0.1693, 0.6691, 0.0131], ["C", 0.3389, 0.0039, 0.0136], ["C", 0.1694, 0.169, 0.0134], ["C", 0.3357, 0.4995, 0.0143], ["C", 0.5016, 0.8337, 0.0138], ["C", 0.5031, 0.3356, 0.0143], ["C", 0.6702, 0.6678, 0.0132], ["C", 0.8361, 0.0008, 0.0143], ["C", 0.6713, 0.1692, 0.012], ["C", 0.8362, 0.5022, 0.0113], ["C", 0.0087, 0.8357, 0.0122], ["C", 0.0012, 0.3336, 0.0127], ["Si", 0.1666, 0.6673, 0.0529], ["Si", 0.3339, 0.0003, 0.0532], ["Si", 0.167, 0.1674, 0.0533], ["Si", 0.3335, 0.4994, 0.0536], ["Si", 0.5, 0.8332, 0.0535], ["Si", 0.5006, 0.3337, 0.0535], ["Si", 0.6673, 0.6666, 0.0531], ["Si", 0.8337, 0.0004, 0.0536], ["Si", 0.6677, 0.1673, 0.0527], ["Si", 0.8338, 0.5003, 0.0524], ["Si", 0.0021, 0.8334, 0.0527], ["Si", 0.9998, 0.333, 0.0528], ["C", 0.1667, 0.5, 0.0663], ["C", 0.3333, 0.8333, 0.0663], ["C", 0.1667, 1.0, 0.0663], ["C", 0.3333, 0.3333, 0.0663], ["C", 0.5, 0.6667, 0.0663], ["C", 0.5, 0.1667, 0.0663], ["C", 0.6667, 0.5, 0.0663], ["C", 0.8333, 0.8333, 0.0663], ["C", 0.6667, 1.0, 0.0663], ["C", 0.8333, 0.3333, 0.0663], ["C", 0.0, 0.6667, 0.0663], ["C", 0.0, 0.1667, 0.0663], ["Si", 0.1667, 0.5, 0.1063], ["Si", 0.3333, 0.8333, 0.1063], ["Si", 0.1667, 1.0, 0.1063], ["Si", 0.3333, 0.3333, 0.1063], ["Si", 0.5, 0.6667, 0.1063], ["Si", 0.5, 0.1667, 0.1063], ["Si", 0.6667, 0.5, 0.1063], ["Si", 0.8333, 0.8333, 0.1063], ["Si", 0.6667, 1.0, 0.1063], ["Si", 0.8333, 0.3333, 0.1063], ["Si", 0.0, 0.6667, 0.1063], ["Si", 0.0, 0.1667, 0.1063], ["C", 0.1667, 0.6667, 0.1196], ["C", 0.3333, 0.0, 0.1196], ["C", 0.1667, 0.1667, 0.1196], ["C", 0.3333, 0.5, 0.1196], ["C", 0.5, 0.8333, 0.1196], ["C", 0.5, 0.3333, 0.1196], ["C", 0.6667, 0.6667, 0.1196], ["C", 0.8333, 0.0, 0.1196], ["C", 0.6667, 0.1667, 0.1196], ["C", 0.8333, 0.5, 0.1196], ["C", 0.0, 0.8333, 0.1196], ["C", 0.0, 0.3333, 0.1196], ["Si", 0.1667, 0.6667, 0.1594], ["Si", 0.3333, 0.0, 0.1594], ["Si", 0.1667, 0.1667, 0.1594], ["Si", 0.3333, 0.5, 0.1594], ["Si", 0.5, 0.8333, 0.1594], ["Si", 0.5, 0.3333, 0.1594], ["Si", 0.6667, 0.6667, 0.1594], ["Si", 0.8333, 0.0, 0.1594], ["Si", 0.6667, 0.1667, 0.1594], ["Si", 0.8333, 0.5, 0.1594], ["Si", 0.0, 0.8333, 0.1594], ["Si", 0.0, 0.3333, 0.1594], ["C", 1.0, 0.5, 0.1726], ["C", 0.1667, 0.8333, 0.1726], ["C", 0.0, 0.0, 0.1726], ["C", 0.1667, 0.3333, 0.1726], ["C", 0.3333, 0.6667, 0.1726], ["C", 0.3333, 0.1667, 0.1726], ["C", 0.5, 0.5, 0.1726], ["C", 0.6667, 0.8333, 0.1726], ["C", 0.5, 1.0, 0.1726], ["C", 0.6667, 0.3333, 0.1726], ["C", 0.8333, 0.6667, 0.1726], ["C", 0.8333, 0.1667, 0.1726], ["Si", 1.0, 0.5, 0.2125], ["Si", 0.1667, 0.8333, 0.2125], ["Si", 0.0, 0.0, 0.2125], ["Si", 0.1667, 0.3333, 0.2125], ["Si", 0.3333, 0.6667, 0.2125], ["Si", 0.3333, 0.1667, 0.2125], ["Si", 0.5, 0.5, 0.2125], ["Si", 0.6667, 0.8333, 0.2125], ["Si", 0.5, 1.0, 0.2125], ["Si", 0.6667, 0.3333, 0.2125], ["Si", 0.8333, 0.6667, 0.2125], ["Si", 0.8333, 0.1667, 0.2125], ["C", 0.1667, 0.6667, 0.2258], ["C", 0.3333, 0.0, 0.2258], ["C", 0.1667, 0.1667, 0.2258], ["C", 0.3333, 0.5, 0.2258], ["C", 0.5, 0.8333, 0.2258], ["C", 0.5, 0.3333, 0.2258], ["C", 0.6667, 0.6667, 0.2258], ["C", 0.8333, 0.0, 0.2258], ["C", 0.6667, 0.1667, 0.2258], ["C", 0.8333, 0.5, 0.2258], ["C", 0.0, 0.8333, 0.2258], ["C", 0.0, 0.3333, 0.2258], ["H", 0.1667, 0.6667, 0.2484], ["H", 0.3333, 0.0, 0.2484], ["H", 0.1667, 0.1667, 0.2484], ["H", 0.3333, 0.5, 0.2484], ["H", 0.5, 0.8333, 0.2484], ["H", 0.5, 0.3333, 0.2484], ["H", 0.6667, 0.6667, 0.2484], ["H", 0.8333, 0.0, 0.2484], ["H", 0.6667, 0.1667, 0.2484], ["H", 0.8333, 0.5, 0.2484], ["H", 0.0, 0.8333, 0.2484], ["H", 0.0, 0.3333, 0.2484], ["Si", 0.5113, 0.7749, 0.8511], ["O", 0.7229, 0.9525, 0.7994], ["O", 0.9221, 0.5885, 0.8724], ["O", 0.5212, 0.5074, 0.6127], ["Ge", 0.6905, 0.0898, 0.786], ["Ge", 0.9441, 0.7383, 0.801], ["O", 0.5215, 0.9436, 0.7712], ["O", 0.5021, 0.9923, 0.9661], ["Si", 0.1843, 0.9914, 0.8351], ["O", 0.3248, 0.1586, 0.6112], ["O", 0.2017, 0.5283, 0.9151], ["O", 0.0093, 0.5428, 0.7559], ["O", 0.9201, 0.7279, 0.6721], ["O", 0.2352, 0.8013, 0.6787], ["Ge", 0.8661, 0.7513, 0.9307], ["O", 0.8201, 0.1937, 0.7613], ["O", 0.7939, 0.5206, 0.7157], ["O", 0.9494, 0.0202, 0.7436], ["O", 0.1914, 0.8435, 0.6114], ["Ge", 0.1788, 0.5047, 0.9514], ["O", 0.1714, 0.3477, 0.9651], ["O", 0.2111, 0.7304, 0.879], ["O", 0.0343, 0.5059, 0.6991], ["O", 0.6459, 0.743, 0.8498], ["O", 0.4399, 0.4694, 0.8302], ["O", 0.7045, 0.7066, 0.7187], ["O", 0.4134, 0.6761, 0.8773], ["Ge", 0.3224, 0.0107, 0.6274], ["O", 0.4772, 0.0052, 0.6125], ["Ge", 0.6254, 0.5759, 0.8393], ["Ge", 0.4977, 0.0541, 0.8393], ["O", 0.0358, 0.7893, 0.9179], ["O", 0.8234, 0.9011, 0.6586], ["O", 0.4977, 0.4915, 0.9662], ["Si", 0.3294, 0.3031, 0.8195], ["O", 0.6321, 0.5015, 0.6688], ["O", 0.9886, 0.0068, 0.6103], ["Ge", 0.5158, 0.2019, 0.9005], ["O", 0.7771, 0.6287, 0.8174], ["O", 0.8383, 0.8983, 0.9214], ["O", 0.5701, 0.6791, 0.7706], ["O", 0.8467, 0.6856, 0.9649], ["O", 0.3961, 0.0705, 0.6615], ["O", 0.1304, 0.0185, 0.7009], ["Ge", 0.9417, 0.18, 0.7372], ["Ge", 0.6489, 0.8638, 0.6491], ["O", 0.551, 0.942, 0.8567], ["O", 0.156, 0.3129, 0.61], ["Ge", 0.935, 0.8685, 0.6349], ["O", 0.6547, 0.8489, 0.6127], ["O", 0.7088, 0.3135, 0.9012], ["O", 0.3425, 0.1827, 0.9668], ["O", 0.9953, 0.0025, 0.967], ["O", 0.6357, 0.1589, 0.8142], ["O", 0.2572, 0.7979, 0.7605], ["Ge", 0.373, 0.9821, 0.7502], ["O", 0.1141, 0.9451, 0.649], ["Si", 0.3021, 0.6846, 0.8994], ["Si", 0.9559, 0.353, 0.6821], ["Ge", 0.4856, 0.3166, 0.7665], ["O", 0.5807, 0.9565, 0.6685], ["Si", 0.3691, 0.9242, 0.9439], ["O", 0.6562, 0.4745, 0.7647], ["O", 0.9025, 0.2135, 0.7033], ["O", 0.0647, 0.6695, 0.8026], ["O", 0.2268, 0.0242, 0.7562], ["O", 0.8241, 0.1769, 0.6129], ["O", 0.6275, 0.456, 0.8633], ["O", 0.7323, 0.5982, 0.9136], ["O", 0.3772, 0.386, 0.7528], ["Ge", 0.7596, 0.627, 0.6917], ["Ge", 0.42, 0.9449, 0.6811], ["O", 0.3301, 0.4175, 0.6571], ["Si", 0.1491, 0.6473, 0.7754], ["Ge", 0.1075, 0.8631, 0.682], ["Ge", 0.7551, 0.4886, 0.8893], ["O", 0.8485, 0.7048, 0.6146], ["O", 0.44, 0.7396, 0.8191], ["Ge", 0.5099, 0.5273, 0.6485], ["O", 0.3204, 0.9681, 0.8254], ["O", 0.4432, 0.9755, 0.7172], ["Ge", 0.4895, 0.3371, 0.9517], ["O", 0.2991, 0.6153, 0.6157], ["O", 0.8138, 0.327, 0.6641], ["O", 0.2212, 0.8577, 0.9637], ["O", 0.0539, 0.9179, 0.8118], ["O", 0.2449, 0.5666, 0.7794], ["O", 0.376, 0.8054, 0.9236], ["O", 0.404, 0.0518, 0.921], ["Ge", 0.9749, 0.5856, 0.7231], ["O", 0.6445, 0.3341, 0.9647], ["O", 0.0705, 0.3726, 0.6585], ["Ge", 0.2377, 0.4033, 0.7695], ["Ge", 0.8352, 0.9859, 0.9525], ["O", 0.8372, 0.1447, 0.9639], ["Ge", 0.2147, 0.4465, 0.6351], ["Ge", 0.0732, 0.9598, 0.7352], ["O", 0.3291, 0.651, 0.9675], ["Ge", 0.0656, 0.756, 0.8834], ["O", 0.2034, 0.3089, 0.8011], ["O", 0.9802, 0.4801, 0.6132], ["O", 0.239, 0.163, 0.8398], ["O", 0.0225, 0.5035, 0.9644], ["O", 0.5081, 0.1718, 0.7558], ["O", 0.1072, 0.3317, 0.7437], ["Ge", 0.7022, 0.6491, 0.7538], ["O", 0.8856, 0.7565, 0.7665], ["O", 0.6737, 0.3342, 0.613], ["O", 0.6768, 0.8431, 0.9672], ["O", 0.5332, 0.6905, 0.6615], ["Ge", 0.5511, 0.8068, 0.7894], ["O", 0.4698, 0.3267, 0.9152], ["O", 0.476, 0.1559, 0.8654], ["Ge", 0.8221, 0.3285, 0.6274], ["O", 0.0516, 0.7793, 0.7207], ["O", 0.1083, 0.9103, 0.8644], ["O", 0.4333, 0.2638, 0.8013]]}, "definitions": "The barrier for holes is the channel's valence edge less the insulator's, and that for electrons is the insulator's conduction edge less the channel's. By our own rule, the glass's valence edge passes over one filled level for every 20 anions, which in oxides usually puts it 0.2 to 0.7 eV under the highest, and with nitrogen can put it further. Its conduction edge passes over up to as many empty levels that are spread over fewer than ten atoms.", "run_times": ["r²SCAN and HSE06 on the channel's crystal (8 atoms): 8 s on 16 vCPUs (Intel Xeon).", "melt, quench and vibrations of the glass with PET-MAD, 6 runs (120 atoms): 2,340 to 3,196 s each on 4 vCPUs (AMD EPYC).", "r²SCAN relaxation of the glass in the DFT code, 6 runs (120 atoms): 107 to 389 s each on 16 vCPUs (AMD EPYC, Intel Xeon).", "levels of the glass in the DFT code, once with HSE06 and twice with dielectric-dependent PBE0, 6 runs (120 atoms): 426 to 855 s each on 16 vCPUs (AMD EPYC, Intel Xeon).", "melt and quench of the insulator on the channel with PET-MAD, 10 runs (285 atoms): 647 to 4,274 s each on 16 vCPUs (AMD EPYC, Intel Xeon).", "r²SCAN relaxation of the stack in the DFT code, 10 runs (381 atoms): 244 to 818 s each on 16 vCPUs (Intel Xeon)."]}